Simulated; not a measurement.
{"formula": "Ti5PtSb3", "space_group": "P6_3/mcm", "property": "optical response and colour of a metal", "method": {"name": "r²SCAN", "program": "dft", "known_error": "In our tests on 21 metals, its reflectance near 633 nm missed the measured one by 4 percentage points in the median, but by 19 to 28 in copper, TiN and AuAl₂, and in an earlier test by 38 in VN."}, "notes": ["The spectrum is that of independent particles, without local fields or spin–orbit coupling. The free electrons' damping isn't calculated, but taken as 0.1 eV. The transitions between bands are smeared by 0.1 eV, and their lifetimes, which would smooth peaks and dips, are left out.", "A reflectance is a flat surface's at normal incidence, and the colour is that of its mirror reflection in daylight. They and ε are means over polarisations. The film is free-standing and has that mean ε, and the sunlight is AM1.5G. The sphere is far smaller than the wavelength, and a value for a range is a mean over photon energy. The dip is the lowest clear local minimum from 390 to 750 nm, and its place is only rough.", "The lowest plasmon is taken as the first energy at which ε₁ rises through zero with an ε₂ under 2, or under 5 if that zero is sharp. The strongest peak of energy loss can lie far higher. Over 8 eV ε₁ often grazes zero, so the plasmon can be many eV wide, and another zero could have counted. Its energy hasn't been tested against measurement."], "values": {"unscreened_plasma_energy_of_free_electrons_eV": 2.37, "least_unscreened_plasma_energy_over_polarisations_eV": 2.1, "polarisation_of_plasmon_and_onset": "along c", "lowest_plasmon_eV": 17.04, "interband_onset_eV": null, "reflectance_percent": {"450 nm": 42, "550 nm": 49, "633 nm": 51, "650 nm": 53}, "permittivity_at_633_nm": {"ε1": -0.73, "ε2": 18}, "dip_in_reflectance": {"wavelength_nm": 410, "reflectance_percent": 41}, "interband_ε2": {"0.5 eV": 59, "0.75 eV": 49, "1 eV": 41, "1.25 eV": 30, "1.5 eV": 31, "2 eV": 17, "3 eV": 12, "5 eV": 11}, "plasmonic_quality_−ε1/ε2_at_633_nm": 0.04, "colour_CIELAB": {"L*": 75, "a*": 0, "b*": 6, "C*": 6}, "sunlight_absorbed_by_an_opaque_piece_percent": 45, "daylight_through_a_10_nm_film_percent": 28, "width_of_hyperbolic_range_eV": 0.0, "absorption_of_a_small_sphere_in_water_um2_per_um3": {"400 to 700 nm": 15, "700 to 1350 nm": 4.7}, "mean_interband_ε2_from_800_to_2500_nm": 40}, "structure": {"cell": {"a": 8.271, "c": 5.497}, "sites": [["Ti", "4d", "1/3", "2/3", 0], ["Ti", "6g", 0.2725, 0, 0.25], ["Pt", "2b", 0, 0, 0], ["Sb", "6g", 0.6145, 0, 0.25]], "relaxed_in": "r²SCAN", "starting_structure": "a guess, made by putting other elements into a known structure and scaling its cell"}, "ground_state": {"method": "r²SCAN", "program": "dft", "energy_above_hull_meV_per_atom": 12, "magnetic_order": "none"}, "notes_on_the_results": {"notes": ["The free electrons' plasma energy is 2.37 eV (2.1 across c and 2.8 along c). The plasmon is given for light polarised along c, where the crystal conducts best. That polarisation's ε₁ first rises through zero at 0.51 eV, but with an ε₂ of 60 that is too damped to count as a plasmon. The lowest zero that is sharp, or has little loss, is the plasmon at 17.04 eV.", "Up to 8 eV, the mean ε₂ of the transitions between bands has a local peak of 15 at 3.8 eV. For light polarised along c, the ε₂ of the transitions between bands is already over 1 at 0.3 eV, the lowest energy that is looked at, so no onset is given. A clear window, in which it stays under 1 just above the plasmon, is looked for only where the plasmon lies under 5 eV.", "At 633 nm, by axis, ε is 1.2 + 14i across c and −4.5 + 25i along c. Depending on the polarisation, it reflects 47% across c and 61% along c, a contrast of 14 points.", "The absorption of a small sphere of it in water has no strong, clear peak between 0.5 and 5 eV, but rises to 46 μm² per μm³ by 5 eV. The sphere's plasmon needs ε₁ near −3.5 and a small ε₂.", "From 3.88 eV to 4.68 eV, ε₁ is negative for one polarisation and positive for another, and that is the widest of several such stretches. But to count as hyperbolic it has to be larger in size than ε₂ in both, and no such range is 0.05 eV wide. Within that stretch it comes nearest at 4.04 eV, where ε is 4.8 + 14i across c and −3.1 + 15i along c."]}, "run_times": {"this_property": ["r²SCAN single point with independent-particle optics (18 atoms, 216 k-points, 280 bands, k·p interpolation between the k-points): 2.4 min on 4 vCPUs (AMD EPYC)."]}}